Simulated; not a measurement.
{"formula": "GeSe2", "space_group": "Ibam", "property": "large polarons", "method": {"name": "r²SCAN+rVV10, by Fröhlich's model and Feynman's solution of it, from the band masses, the Born charges and the vibrations at Γ, with the response to a field in r²SCAN", "program": "dft", "known_error": "In our tests on six simple semiconductors and halides, the electrons' coupling lay within 20% of the value that follows from measurements in five (listed by Devreese, arXiv:cond-mat/0004497) and was half of it in CuCl (whose measured phonon we took from memory), and holes, edges of d or f bands and compounds of Pb, Bi or Po weren't tested."}, "notes": ["Spin–orbit coupling is left out. Where an edge is made of the levels of Se, other than s levels, it can change that carrier's mass severalfold, and the other values change with the mass.", "Masses are in electron masses, at the polar phonons' energy from each band edge, and α is the Fröhlich coupling. The model leaves out short-range forces, which can trap a carrier whatever its α.", "Here k is in the reciprocal vectors of the cell that is given.", "The remaining notes are on the crystal's structure and ground state.", "The gap in r²SCAN+rVV10 is typically 20 to 30% too narrow, by our tests."], "caution": "Some of these results are doubtful; see the notes after them.", "structure": {"cell": {"a": 6.254, "b": 9.082, "c": 6.135}, "sites": [["Ge", "4a", 0, 0, 0.25], ["Se", "8j", 0.2165, 0.1319, 0]], "relaxed_in": "r²SCAN+rVV10", "starting_structure": "a calculated one from the Alexandria database"}, "values": {"electron_frohlich_coupling": 0.492, "electron_polaron_binding_meV": 16, "electron_polaron_mass_m_e": 0.51, "hole_frohlich_coupling": null, "hole_polaron_binding_meV": null, "hole_polaron_mass_m_e": null, "mean_longitudinal_polar_phonon_meV": 32}, "ground_state": {"method": "r²SCAN+rVV10", "program": "dft", "energy_above_hull_meV_per_atom": 40, "magnetic_order": "none"}, "notes_on_the_results": {"notes": ["ε∞ is 5.78 and ε₀ is 7.42, and 1/ε∞ − 1/ε₀, as a mean over directions, is 0.0338. The longitudinal polar modes that screen most lie between 13 and 39 meV. One mean stands for them only roughly.", "Electrons, at the zone-boundary point k = (0, 1, 0): the conductivity mass is 0.47, and α uses ⟨√m⟩² = 0.47. Summed over the polar modes, α is 0.49, and with a mean phonon of 32 meV the length √(ħ/2mω) is 15.9 Å. The polaron is bound by 15.7 meV, and its mass is 0.51.", "Holes, at a point near k = (0.66, 0, 0): the conductivity mass is 1.5, and α uses ⟨√m⟩² = 1.5. Summed over the polar modes, α is 0.86, and with a mean phonon of 32 meV the length √(ħ/2mω) is 9.1 Å. The polaron is bound by 27.6 meV, and its mass is 1.7. None of these numbers for the holes counts as a value, since in r²SCAN+rVV10 another valley at Γ, or a flat stretch of the band, lies within 0.05 eV of their edge, and the model leaves that out.", "With so narrow a calculated gap, ε∞ and a light band's mass can be far off, and the polarons' values with them.", "The remaining notes are on the crystal's structure and ground state.", "The crystal lies 40 meV per atom above another structure of this formula, one from the Materials Project in space group I-42d, whose strongest bonds, judged by their lengths, form a three-dimensional network."]}, "run_times": {"this_property": ["r²SCAN+rVV10 finite-difference Γ-point phonons with their ground state (6 atoms, 5×5×5 k-mesh): 31 s on 16 vCPUs (AMD EPYC).", "r²SCAN DFPT permittivity and Born charges with their ground state (6 atoms, 5×5×5 k-mesh, further k-points of its own for the field's response): 16 s on 16 vCPUs (AMD EPYC).", "r²SCAN+rVV10 single point with band energies, 5 runs (6 atoms, 48 k-points): from 8 s (bands at 1 k-point) to 18 s (bands at 98 k-points) on 4 vCPUs (AMD EPYC), summing to 55 s.", "Together these used 16 vCPU-minutes."]}}